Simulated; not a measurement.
{"series": "A radical takes an atom from the surface (the surface: α-cristobalite SiO₂(101) with 4.9 single silanols per nm²; the site: 1; the bond: to CH₃; the atom's end groups: (CH₃); the atom's bonds to the solid: 3)", "what_changes": "the etchant", "about": "These values are gathered from the members' own records, and the series may have further members that aren't given here. A pair of members is compared in the methods that have both. The methods disagree on it if two put it in opposite orders, each by more than any stated margin, and it's otherwise too close to tell if one is within that margin. Signs are counted likewise. A percentage is null where the mean size is within the margin. Agreement between methods doesn't show that they're right.", "quantities": [{"quantity": "the largest rise on the whole way from the reactants to the products, any desorption included, in eV", "methods_and_checks": ["Plane-wave PAW DFT on slabs in the DFT code, with no zero-point terms. A learned potential proposed the structures, r²SCAN+rVV10 converged them, and any other method is a single point on those. For five abstractions of H from silanes and germane by H or Br atoms in the gas, whose measured activation energies are 0.03 to 0.22 eV, r²SCAN+rVV10 and HSE06-D3(BJ) gave no barrier, and CCSD(T) on r²SCAN+rVV10's paths was 67% too low, so all missed our mark. RPBE has no dispersion term, so can put a state that dispersion binds, as it does a large adsorbed molecule, far too high. The methods' agreement is therefore also counted without it. A value “on a cluster” is a hybrid's on the slab, corrected to the named method on a cluster that is cut from it, and so isn't independent of that hybrid's."], "members": [{"member": "F", "note": "No saddle was found. Its own record lists a doubt.", "r²SCAN+rVV10": 0.62, "CCSD(T) on a cluster": 0.51, "HSE06-D3(BJ)": 0.57, "rev-vdW-DF2": 0.56, "RPBE": 0.3, "ωB97M-V": 0.54}, {"member": "O", "note": "Its own record lists a doubt.", "r²SCAN+rVV10": 0.53, "HSE06-D3(BJ)": 0.45, "rev-vdW-DF2": 0.57, "RPBE": 0.23, "ωB97M-V": 0.42}], "agreement": {"margin": 0.03, "all methods but CCSD(T) on a cluster and RPBE": {"on_each_member's_sign": {"agree": 2, "disagree": 0}, "on_each_pair's_order": {"agree": 0, "disagree": 0, "too_close_to_tell": 1}}, "all methods": {"on_each_member's_sign": {"agree": 2, "disagree": 0}, "on_each_pair's_order": {"agree": 0, "disagree": 0, "too_close_to_tell": 1}}, "HSE06-D3(BJ) against r²SCAN+rVV10": {"on_each_member's_sign": {"agree": 2, "disagree": 0}, "on_each_pair's_order": {"agree": 1, "disagree": 0}, "mean_difference": -0.065, "mean_absolute_difference_as_percent_of_the_mean_size": 11.3, "mean_absolute_difference_in_changes_between_members_as_percent_of_their_mean_size": 33.3}, "rev-vdW-DF2 against r²SCAN+rVV10": {"on_each_member's_sign": {"agree": 2, "disagree": 0}, "on_each_pair's_order": {"agree": 0, "disagree": 0, "too_close_to_tell": 1}, "mean_difference": -0.01, "mean_absolute_difference_as_percent_of_the_mean_size": 8.7, "mean_absolute_difference_in_changes_between_members_as_percent_of_their_mean_size": 111.1}, "ωB97M-V against r²SCAN+rVV10": {"on_each_member's_sign": {"agree": 2, "disagree": 0}, "on_each_pair's_order": {"agree": 1, "disagree": 0}, "mean_difference": -0.095, "mean_absolute_difference_as_percent_of_the_mean_size": 16.5, "mean_absolute_difference_in_changes_between_members_as_percent_of_their_mean_size": 33.3}, "RPBE against r²SCAN+rVV10": {"on_each_member's_sign": {"agree": 2, "disagree": 0}, "on_each_pair's_order": {"agree": 1, "disagree": 0}, "mean_difference": -0.31, "mean_absolute_difference_as_percent_of_the_mean_size": 53.9, "mean_absolute_difference_in_changes_between_members_as_percent_of_their_mean_size": 22.2}}}, {"quantity": "the reaction energy, in eV", "methods_and_checks": ["Plane-wave PAW DFT on slabs in the DFT code, with no zero-point terms. A learned potential proposed the structures, r²SCAN+rVV10 converged them, and any other method is a single point on those. For five abstractions of H from silanes and germane by H or Br atoms in the gas, whose measured activation energies are 0.03 to 0.22 eV, r²SCAN+rVV10 and HSE06-D3(BJ) gave no barrier, and CCSD(T) on r²SCAN+rVV10's paths was 67% too low, so all missed our mark. RPBE has no dispersion term, so can put a state that dispersion binds, as it does a large adsorbed molecule, far too high. The methods' agreement is therefore also counted without it. A value “on a cluster” is a hybrid's on the slab, corrected to the named method on a cluster that is cut from it, and so isn't independent of that hybrid's."], "members": [{"member": "F", "note": "Its own record lists a doubt.", "r²SCAN+rVV10": -1.45, "CCSD(T) on a cluster": -1.37, "HSE06-D3(BJ)": -1.33, "rev-vdW-DF2": -1.58, "RPBE": -1.49, "ωB97M-V": -1.31}, {"member": "O", "note": "Its own record lists a doubt.", "r²SCAN+rVV10": -0.15, "HSE06-D3(BJ)": 0.02, "rev-vdW-DF2": -0.1, "RPBE": -0.14, "ωB97M-V": 0.09}], "agreement": {"margin": 0.03, "all methods but CCSD(T) on a cluster and RPBE": {"on_each_member's_sign": {"agree": 1, "disagree": 1}, "on_each_pair's_order": {"agree": 1, "disagree": 0}}, "all methods": {"on_each_member's_sign": {"agree": 1, "disagree": 1}, "on_each_pair's_order": {"agree": 1, "disagree": 0}}, "HSE06-D3(BJ) against r²SCAN+rVV10": {"on_each_member's_sign": {"agree": 1, "disagree": 0, "too_close_to_tell": 1}, "on_each_pair's_order": {"agree": 1, "disagree": 0}, "mean_difference": 0.145, "mean_absolute_difference_as_percent_of_the_mean_size": 18.1, "mean_absolute_difference_in_changes_between_members_as_percent_of_their_mean_size": 3.8}, "rev-vdW-DF2 against r²SCAN+rVV10": {"on_each_member's_sign": {"agree": 2, "disagree": 0}, "on_each_pair's_order": {"agree": 1, "disagree": 0}, "mean_difference": -0.04, "mean_absolute_difference_as_percent_of_the_mean_size": 11.3, "mean_absolute_difference_in_changes_between_members_as_percent_of_their_mean_size": 13.8}, "ωB97M-V against r²SCAN+rVV10": {"on_each_member's_sign": {"agree": 1, "disagree": 1}, "on_each_pair's_order": {"agree": 1, "disagree": 0}, "mean_difference": 0.19, "mean_absolute_difference_as_percent_of_the_mean_size": 23.7, "mean_absolute_difference_in_changes_between_members_as_percent_of_their_mean_size": 7.7}, "RPBE against r²SCAN+rVV10": {"on_each_member's_sign": {"agree": 2, "disagree": 0}, "on_each_pair's_order": {"agree": 1, "disagree": 0}, "mean_difference": -0.015, "mean_absolute_difference_as_percent_of_the_mean_size": 3.1, "mean_absolute_difference_in_changes_between_members_as_percent_of_their_mean_size": 3.8}}}]}